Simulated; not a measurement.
{"formula": "BN", "space_group": "F-43m", "property": "relaxed structure and ground state", "method": {"name": "PBE0", "program": "dft", "in_general": "The crystal is relaxed with density functional theory in a plane-wave PAW code, using PBE0, a hybrid functional with a quarter of exact exchange, with spin. DFT starts from a learned potential's guess (PET-MAD or PET-OMat) where that lies near the starting structure, and from the starting structure too where the guess goes far. A few collinear magnetic orders are tried wherever a moment survives, and the relaxation keeps the starting symmetry unless such an order lowers it. All this is at 0 K, for perfectly ordered crystals, without zero-point energy, spin–orbit coupling, a Hubbard U or long-range dispersion forces. Here r²SCAN relaxes each crystal first and searches its magnetic orders. PBE0 then relaxes it again on a coarser k-mesh, and its energy is corrected to the usual mesh by the change that r²SCAN shows between the two. In HSE06, where we tested it, that leaves an error of about 2 meV per atom in an insulator, and up to 20 in a metal. Where both functionals give a crystal no moments and a gap of over 0.15 eV, and r²SCAN shows that the coarser mesh displaces its structure, that is corrected in the same way."}, "structure": {"cell": {"a": 3.597}, "sites": [["B", "4a", 0, 0, 0], ["N", "4c", 0.25, 0.25, 0.25]], "relaxed_in": "PBE0", "starting_structure": "a measured one from the Crystallography Open Database", "before_relaxation": {"space_group": "F-43m", "cell": {"a": 3.615}, "sites": [["B", "4a", 0, 0, 0], ["N", "4c", 0.25, 0.25, 0.25]]}}, "values": {"volume_Å3_per_atom": 5.82, "density_g_per_cm3": 3.54, "formation_energy_eV_per_atom": -1.29, "band_gap_eV": 6.57, "least_direct_gap_eV": 11.41, "magnetic_order": "none"}, "measured": ["Measured at an unlisted temperature: a = 3.615 Å (Wyckoff, Crystal Structures, volume 1, 1963; COD 9008834). That crystal was made under high pressure. The relaxed volume is 1.5% smaller."], "notes_on_the_results": {"notes": ["Relaxed BN: space group F-43m, 2 atoms in the primitive cell, 5.82 Å³ per atom, 3.54 g/cm³", "Neighbours: B has 4 N at 1.56 Å. N has 4 B at 1.56 Å.", "Formation energy: −1.290 eV per atom, from α-rhombohedral B (space group R-3m) and N₂ molecules.", "Magnetism: no moments.", "r²SCAN had relaxed the crystal to 5.88 Å³ per atom.", "Band gap (PBE0): 6.57 eV, indirect, from Γ to X. The least direct gap is 11.41 eV, at Γ. On this structure r²SCAN's gap is 5.02 eV, and its least direct gap is 9.64 eV."]}, "run_times": {"this_calculation": ["r²SCAN single point, 4 runs (2 atoms): from 1 s (6×6×6 k-mesh) to 3 s (9×9×9 k-mesh, spin-polarised) on 4 vCPUs (Intel Xeon), summing to 8 s.", "r²SCAN relaxation (2 atoms, 9×9×9 k-mesh, 4 steps): 2 s on 4 vCPUs (Intel Xeon).", "PBE0 relaxation (2 atoms, 6×6×6 k-mesh, 4 steps): 10 s on 16 vCPUs (Intel Xeon).", "r²SCAN single point with band energies, 2 runs (2 atoms, 9×9×9 k-mesh): 1 s (bands at 5 k-points) and 2 s (bands at 146 k-points) on 4 vCPUs (Intel Xeon).", "PBE0 single point with band energies (2 atoms, 432 k-points, bands at 1 k-point): 5 s on 16 vCPUs (Intel Xeon).", "Together these used 4.9 vCPU-minutes."]}}